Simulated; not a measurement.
{"material": "amorphous Ge₄₇Ga₁₉Se₃₄", "nominal_atomic_percent": {"Ga": 19.0, "Ge": 47.0, "Se": 34.0}, "how_its_cells_were_made": "A learned potential (a NEP) cooled 6 melts of about 100 atoms (starting temperature 1200 K) at 0.7 K/ps, under 0.3 GPa, and another, PET-MAD, annealed them. VASP, in r²SCAN+rVV10 without spin, then relaxed each glass's atoms and volume at 0 K. The melts were cooled under a load, which was chosen to bring six trial glasses near their measured densities. So fast a quench leaves more disorder than a real glass has, and the composition may really crystallise or unmix.", "cell": "Number 1 of 6. One cell's values scatter about the glass's.", "atoms_in_the_cell": {"Ga": 18, "Ge": 46, "Se": 33}, "structure": {"method": "A learned potential's quench, last relaxed in r²SCAN+rVV10 by our DFT code.", "cubic_cell_side_angstrom": 13.377, "positions_angstrom": {"Ga": [[1.51, 9.46, 9.41], [3.65, 7.65, 2.13], [3.85, 9.55, 12.25], [11.91, 10.5, 8.25], [1.37, 6.73, 11.45], [12.61, 7.5, 6.24], [8.33, 0.7, 0.6], [6.92, 0.39, 3.93], [6.46, 4.67, 12.66], [12.32, 1.61, 7.08], [10.34, 3.16, 10.21], [3.13, 11.05, 2.07], [8.62, 10.77, 2.9], [10.59, 12.97, 11.11], [8.95, 8.15, 13.25], [3.55, 1.53, 10.77], [0.15, 9.0, 3.05], [10.94, 6.86, 9.9]], "Ge": [[8.79, 11.44, 6.54], [8.02, 4.31, 7.11], [7.95, 3.03, 0.35], [8.18, 11.41, 9.04], [4.4, 3.51, 2.64], [11.49, 5.61, 2.35], [8.48, 7.11, 9.91], [0.05, 1.88, 11.41], [2.51, 2.34, 3.84], [6.62, 2.81, 3.51], [1.38, 12.18, 6.3], [11.9, 4.73, 0.09], [6.15, 3.39, 5.87], [2.91, 6.2, 9.32], [4.93, 9.53, 10.04], [0.28, 5.18, 3.42], [7.39, 9.32, 10.15], [0.44, 3.16, 0.19], [5.01, 13.06, 5.34], [8.41, 6.03, 12.13], [6.93, 6.11, 8.33], [5.25, 0.74, 9.15], [9.83, 3.95, 12.48], [10.09, 4.82, 5.78], [12.55, 11.88, 4.5], [3.46, 8.42, 8.47], [4.72, 5.46, 5.86], [0.42, 5.47, 5.85], [3.82, 11.25, 6.55], [12.1, 4.0, 6.88], [0.46, 2.85, 2.62], [11.5, 2.05, 3.13], [3.64, 8.71, 6.03], [2.11, 4.68, 12.65], [11.3, 8.05, 2.25], [4.26, 4.03, 0.19], [2.69, 2.72, 6.37], [9.98, 4.02, 3.39], [7.83, 0.72, 9.05], [11.33, 0.56, 5.09], [12.29, 6.64, 11.96], [2.39, 0.27, 0.23], [2.53, 5.16, 7.02], [7.82, 4.59, 2.33], [4.8, 1.6, 6.87], [10.64, 0.39, 1.41]], "Se": [[11.98, 4.7, 9.21], [7.78, 10.04, 12.41], [12.66, 8.2, 8.63], [0.8, 9.17, 5.36], [11.02, 1.03, 9.14], [4.6, 7.52, 13.34], [1.7, 13.34, 11.27], [4.53, 9.58, 3.21], [3.12, 13.32, 3.76], [0.57, 11.6, 8.68], [11.01, 10.58, 6.03], [6.06, 7.39, 6.43], [7.09, 12.41, 1.9], [1.27, 6.99, 2.02], [8.88, 0.41, 5.67], [1.3, 1.13, 7.55], [8.85, 8.35, 2.36], [1.44, 9.22, 11.84], [10.83, 11.51, 2.36], [8.04, 3.38, 9.37], [5.1, 5.07, 9.61], [4.53, 1.62, 13.06], [12.13, 13.27, 12.92], [2.17, 3.47, 10.48], [8.3, 0.1, 11.55], [4.18, 11.73, 0.03], [11.47, 8.61, 13.21], [0.83, 10.85, 1.71], [7.49, 10.3, 4.99], [4.67, 5.81, 3.46], [10.39, 10.76, 10.07], [10.25, 7.24, 5.77], [4.27, 11.77, 8.96]]}}, "density": {"method": "The volume that VASP's r²SCAN+rVV10 gave after the learned potential's quench.", "known_error": "It was about 4% under the measured density in 32 chalcogenide glasses and films.", "g_per_cm3": 5.0}, "thermal_conductivity": {"method": "Calculated by the harmonic theory of Allen and Feldman, in r²SCAN+rVV10 without spin, by our plane-wave PAW DFT code. That relaxed the cell's atoms again at its volume, to 0.003 eV/Å, and found its force constants by perturbation theory, at 420 eV and Γ. They were interpolated to 4×4×4 wavevectors, with the long-ranged forces of the Born charges. A mode's diffusivity sums its couplings to the others by the heat flux, and we gave that sum's delta function a Gaussian's standard deviation of 0.53 meV, which is four spacings of the lower half of the modes. The modes have Bose–Einstein statistics, and the structure is frozen at every temperature. Anharmonicity, the long free paths of sound waves, any electrons' heat and a film's interfaces are left out.", "known_error": "It usually reads low, and it failed its check on changes. For about 35 chalcogenide glasses and films at room temperature, it gave a median of about 0.75 of the measured value, and 0.6 to 1.15 for eight in ten. Most bulk selenides read about 0.7, as did Ge₂Sb₂Te₅, the best-measured film, while one laboratory's films and two Te-rich glasses mostly read high. It followed the changes among bulk Ge–Ga–Se glasses, but among like tellurides it did worse than assuming none. Other temperatures are unchecked, and many such glasses soften or crystallise below 600 K.", "at_300_k_w_per_m_k": 0.283, "along_x_y_and_z_at_300_k_w_per_m_k": [0.288, 0.27, 0.29], "by_temperature_w_per_m_k": {"100 K": 0.239, "150 K": 0.263, "200 K": 0.274, "250 K": 0.28, "300 K": 0.283, "400 K": 0.286, "500 K": 0.287, "600 K": 0.288}}, "dielectric_response": {"method": "Perturbation theory in r²SCAN+rVV10 by our DFT code, on one shifted k-point, with the ions' part from the harmonic modes at Γ. One soft mode can dominate that part in a cell.", "known_error": "These weren't checked against measurements, and defect levels in a quenched cell's gap can inflate them. In 99 chalcogenide cells the electronic constant was a median 6% above that of a method in VASP, and the static one 9%. In this cell, the program warned that the k-points may be too few for this response.", "electronic_dielectric_constant": 14.5, "static_dielectric_constant": 21.2, "mean_born_charges_e": {"Ga": 2.46, "Ge": 0.67, "Se": -2.27}}, "run_times": ["r²SCAN+rVV10 relaxation, perturbation theory with a field and Allen–Feldman sums in our DFT code (97 atoms): 3,515 s on 16 vCPUs (AMD EPYC)."]}